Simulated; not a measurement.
{"formula": "NaAlF4", "space_group": "Cmcm", "property": "relaxed structure and formation energy", "method": {"name": "r²SCAN", "program": "dft", "known_error": "On oxides and halides in our tests, it missed measured formation enthalpies by 0.07 eV per atom and volumes by 1% on average. Its competing phases and elements may have used any of our builds. Put on one zero, their energies agreed within 0.13 meV per atom in nine of ten, but about one magnetic run in fifty ended in another state."}, "notes": ["The hull is built from a list of measured and predicted phases of these elements, in the same method. Most of those were relaxed by a learned potential and then loosely by DFT, which in a few left the potential's cell as it was.", "A label such as F1 counts that element's sites, in the structure's order.", "The formation energy is relative to bcc Na, fcc Al and F₂ molecules.", "The gap of a halide in r²SCAN is typically 25 to 35% too narrow, by our tests."], "caution": "Some of these results are doubtful; see the notes after them.", "structure": {"cell": {"a": 3.622, "b": 14.913, "c": 5.251}, "sites": [["Na", "4c", 0, 0.3046, 0.25], ["Al", "4c", 0, 0.0852, 0.25], ["F", "4a", 0, 0, 0], ["F", "4c", 0, 0.581, 0.25], ["F", "8f", 0, 0.1701, 0.487]], "relaxed_in": "r²SCAN", "before_relaxation": {"source": "a measured one from the Crystallography Open Database", "space_group": "Cmcm", "cell": {"a": 3.612, "b": 14.952, "c": 5.269}, "sites": [["Na", "4c", 0, 0.3083, 0.25], ["Al", "4c", 0, 0.0822, 0.25], ["F", "4a", 0, 0, 0], ["F", "4c", 0, 0.5827, 0.25], ["F", "8f", 0, 0.1672, 0.5038]]}}, "values": {"formation_energy_eV_per_atom": -3.611, "energy_above_hull_meV_per_atom": 2, "cohesive_energy_eV_per_atom": 4.98, "band_gap_eV": 7.74, "gap_is_direct": true, "least_direct_gap_eV": 7.74, "density_g_per_cm3": 2.95, "volume_Å3_per_atom": 11.82, "magnetic_order": "none", "dimensions_of_bonding": 3, "is_polar": false, "nearest_neighbours_Å": {"Al–F": 1.78, "Na–F": 2.31}, "neighbours": {"Na": "6 F (4 at 2.31 and 2 at 2.36 Å) [distorted NaF₆ trigonal prism]", "Al": "6 F (2 at 1.78, 2 at 1.81 and 2 at 1.83 Å) [AlF₆ octahedron]", "F1": "2 Al at 1.83 Å (180° apart)", "F2": "2 Al at 1.81 Å (176° apart)", "F3": "1 Al at 1.78 Å and 3 Na (2 at 2.31 and 1 at 2.36 Å)"}, "shortest_distances_of_other_pairs_Å": {"Na–Al": 3.27, "Na–Na": 3.58, "Al–Al": 3.62}, "lowest_mixture_of_other_formulas": [{"formula": "Na5Al3F14", "space_group": "P4/mnc", "share_of_atoms": 0.733, "formation_energy_eV_per_atom": -3.521, "structure_is_from": "the Materials Project"}, {"formula": "AlF3", "space_group": "R-3c", "share_of_atoms": 0.267, "formation_energy_eV_per_atom": -3.87, "structure_is_from": "the Materials Project"}], "energy_above_that_mixture_meV_per_atom": 2}, "measured": ["Measured at an unlisted temperature: a = 3.612 Å, b = 14.952 Å and c = 5.269 Å (Powder Diffraction, 2009; COD 1507767). The relaxed volume is 0.3% smaller. In the measured cell, the relaxed fractional coordinates put every atom within 0.10 Å of its measured place.", "Measured: volume 11.84 Å³/atom (diffraction).", "Measured: volume 11.86 Å³/atom (293 K, diffraction)."], "notes_on_the_results": {"notes": ["A learned potential took the relaxation's first steps, and DFT finished it. Its relaxation looked for no distortion of lower symmetry, except any that an order of spins or orbitals brings. A separate calculation of its harmonic phonons, in the same method, gave an imaginary mode. That may mean that the crystal would distort at 0 K. These values are for the structure as given.", "Through its 6 F, Na shares edges with 6 Na and 1 Al, and corners with 4 Al. Through its 6 F, Al shares an edge with 1 Na, and corners with 4 Na and 4 Al (Al–F–Al 176 to 180°).", "Another structure of this formula, one built by analogy with a form of KAlF₄, in space group P2_1/m, lies 4 meV per atom above the crystal, which counts as a tie, and its volume is about 3% smaller.", "The relaxed crystal is itself among the listed phases, one from the Materials Project, and the Materials Project or the COD lists a sample in its space group.", "No moments survive from a start with parallel spins.", "The band gap is direct, at Γ."]}, "run_times": {"relaxation_and_ground_state": ["r²SCAN single point, 2 runs (12 atoms): 6 s (80 k-points, spin-polarised) and 14 s (288 k-points) on 4 vCPUs (AMD EPYC).", "r²SCAN relaxation (12 atoms, 80 k-points, 5 steps): 11 s on 4 vCPUs (AMD EPYC).", "r²SCAN single point with band energies, 2 runs (12 atoms, 80 k-points): 6 s (bands at 4 k-points) and 12 s (bands at 102 k-points) on 4 vCPUs (AMD EPYC).", "Together these used 3.3 vCPU-minutes."]}}